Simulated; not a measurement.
{"formula": "Mg3NiPd2", "space_group": "P-3m1", "property": "magnetic moments under pressure", "method": {"name": "r²SCAN, from cells of slightly less and more volume with the shape and atoms relaxed, at 0 K", "program": "dft", "known_error": "In our tests of r²SCAN on three strongly magnetic metals, the net moment's fall with pressure was within 12% of the measured one in two of them, but three times too small in YFe₂, and in 29 crystals whose d ln m/d ln V was 1 or more, another meta-GGA found no magnetic order in half, and typically differed by a factor of two in the rest."}, "caution": "Some of these results are doubtful; see the notes after them.", "structure": {"cell": {"a": 4.402, "c": 10.78}, "sites": [["Mg", "2c", 0, 0, 0.2461], ["Mg", "2d", "1/3", "2/3", 0.0822], ["Mg", "2d", "1/3", "2/3", 0.5866], ["Ni", "2d", "1/3", "2/3", 0.8342], ["Pd", "1a", 0, 0, 0], ["Pd", "1b", 0, 0, 0.5], ["Pd", "2d", "1/3", "2/3", 0.3303]], "relaxed_in": "r²SCAN", "starting_structure": "a calculated one from the Alexandria database"}, "values": {"log_moment_slope_with_log_volume": null, "hydrostatic_bulk_modulus_GPa": null}, "ground_state": {"method": "r²SCAN", "program": "dft", "energy_above_hull_meV_per_atom": 40, "magnetic_order": "ferromagnetic", "kind_of_order_is_decided_in_this_method": false}, "notes_on_the_results": {"notes": ["The moments end in another state, even with no strain, so the numbers that follow may be far off, and don't count as results. With 2% less and more volume (steps of 0.02 in ln V), and the shape and atoms relaxed, in the same magnetic order, the pressure changes by +2.12 and −1.92 GPa, which is a bulk modulus of 101 GPa. Each 1% of volume changes a by 0.33% and c by 0.34%. The moments are too weak for a slope, at 0.000 μB per atom. From the squeezed cell to the stretched one, the integral of the spin density's size is 0.000, 0.000 and 0.034 μB per atom.", "In this method a strain lowers the structure's energy, so it is mechanically unstable, and these results are for it with its symmetry kept.", "The remaining notes are on the crystal's structure and ground state.", "The magnetic order is undecided, since the lowest states are too close to rank with confidence. DFT often gives a metal weak moments that the real one lacks, so this one's may not be real."]}, "run_times": {"this_property": ["r²SCAN relaxation in a fixed cell, 10 runs (12 atoms, 605 k-points, spin-polarised): from 20 s (1 step) to 67 s (3 steps) on 16 vCPUs, summing to 6.3 min."]}}